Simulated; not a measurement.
{"material": "amorphous SiO₂/largely crystalline HfO₂ with an oxide layer of 75% Y and 25% Sr", "family": "dipole layers between amorphous silica and largely crystalline hafnia", "design": {"dopant": "Sr", "codopant": "Y", "share": 75}, "added_cations_1e14_per_cm2": {"Sr": 1.81, "Y": 5.44}, "method": "Learned potentials made this structure. NEP89 quenched the two films, and PET-MAD relaxed them, and then, with every mass set to 25 u, melted the middle of the stack at 5000 K, held it at 3200 K for 4.5 ps, cooled it to 1400 K in 9 ps and then to 100 K, and relaxed it. r²SCAN at 500 eV (PAW, Γ point, dipole correction) then relaxed it for up to 12 steps, towards 0.12 eV/Å. Atoms tagged 0 stayed where the potentials put them, and those tagged 2 moved as one body. The undoped stacks' and crystalline oxides' values were calculated beforehand in the DFT code, with the same PAW files. A threshold shift is the vacuum step of a blank, which is the same stack with a layer of HfO₂, less this stack's.", "check_against_measurements": "This method missed its check: for six elements, differences between mean shifts were 0.32 V off, where 0.25 was allowed and predicting no change gives 0.44. That supports a large change's direction, and not its size. The other quantities are unchecked. Measured with Sr alone, in other stacks: the most negative of five caps of unknown dose (Kirsch et al., Applied Physics Letters, 2008), whose shifts were 0.25 to 0.6 V in size (Sivasubramani et al., VLSI Symposium 2007). Measured with Y alone, in other stacks: −0.14 V for 0.1 nm of its oxide, and −0.22 V for 0.7 nm (Zheng et al., IEEE Transactions on Electron Devices, 2022).", "limits": "There is no silicon channel, gate metal or fixed charge, and the layer was put at the interface by hand. The potentials have no explicit long-range electrostatics. PET-MAD's energies favour large dipoles more than r²SCAN's do, so it probably exaggerates differences between layers. The slab's free faces can set its gap. The melt's height is fixed by an assumed volume for each oxide, which the added thickness mostly repeats.", "note": "This is one small glass. Its step scatters from glass to glass by 0.6 to 1.2 V, depending on the layer, so only the mean of many is a prediction. A state's shares are as the DFT code divides it among the atoms, and another division would give other shares.", "zero_of_the_shifts": "The blank only adds HfO₂ to HfO₂, which should shift nothing, yet its vacuum step lies 0.26 ± 0.05 V from that of the stack with no layer, for an unknown cause. So the zero of these shifts is unsure by about that much, and those from the blank were mostly more negative than the measured ones.", "threshold_shift_of_all_cells_V": {"mean": -0.587, "standard_error": 0.08, "cells": 128, "mean_from_the_stack_with_no_layer": -0.322}, "r2SCAN": {"vacuum_step_hafnia_less_silica_eV": -2.107, "slab_gap_eV": 3.403, "highest_filled_state_shares": {"O": 0.95, "Si": 0.04, "Hf": 0.0, "Sr": 0.0, "Y": 0.0}, "lowest_empty_state_shares": {"O": 0.45, "Si": 0.0, "Hf": 0.43, "Sr": 0.06, "Y": 0.06}, "threshold_shift_V": 1.359, "largest_force_left_eV_per_angstrom": 0.113, "dopants": {"Sr": {"effective_coordination_number": 5.31, "oxygen_bond_angstrom": 2.544, "share_of_its_oxygens_on_Si": 0.33, "share_of_its_oxygens_on_Hf": 0.75}, "Y": {"effective_coordination_number": 4.64, "oxygen_bond_angstrom": 2.239, "share_of_its_oxygens_on_Si": 0.46, "share_of_its_oxygens_on_Hf": 0.61}}, "Si_O_Si_bridges": 40, "oxygens_on_one_Si": 16, "O_O_bonds": 0}, "structure_from_the_learned_potentials": {"cell_angstrom": [10.5, 10.5, 29.0], "elements": "O Si Si O Si Si O O O O O O O O Si Si O Si O O Si O Si O O O O O O O O O Si Si Si Si O Si O O O O O O O O O Si Si Si O O Si O Si Si Si O O Si O Si O O O O O O O O Si O O O O Hf O Hf Hf O O Hf O O Hf O O O O O O O O O Hf O O O O Hf Hf O Hf Hf Hf O O Hf O Hf O O Hf Hf Hf O Hf O Hf Hf O Hf O O O O O O O O O O O O Hf O O Hf O O Hf Hf O O O O O Sr Y O Y O Y O Sr Y O Y O O O O Y", "tags": "0011110101001001111010101000011110000011100111111000010001011110000010012121122121112112222211121212122112222122222112121111111221211112222112121111111111111111111", "positions_angstrom": [[3.792, 8.636, 7.575], [7.759, 6.128, 5.842], [9.815, 1.107, 9.369], [1.94, 8.01, 18.229], [0.151, 8.648, 8.886], [1.699, 7.29, 11.175], [2.529, 9.743, 5.646], [4.004, 5.438, 9.76], [0.84, 8.974, 7.449], [9.631, 7.416, 8.79], [9.82, 1.981, 7.978], [0.315, 0.647, 5.958], [1.33, 8.352, 9.972], [5.934, 2.507, 5.552], [5.158, 8.145, 8.316], [2.537, 7.061, 14.71], [8.817, 7.83, 17.182], [3.096, 1.692, 8.813], [3.414, 8.322, 14.156], [5.305, 6.587, 7.934], [10.451, 7.978, 13.745], [7.894, 6.068, 7.453], [5.81, 3.968, 11.101], [7.062, 10.428, 5.506], [8.726, 1.78, 10.336], [6.581, 5.103, 5.394], [7.075, 1.338, 7.704], [5.059, 8.904, 5.268], [7.426, 7.683, 5.433], [5.175, 8.004, 9.943], [3.335, 7.22, 11.505], [6.358, 1.028, 10.347], [7.472, 1.708, 11.343], [0.003, 4.905, 5.981], [1.467, 10.311, 6.731], [2.9, 5.617, 5.775], [6.392, 8.9, 7.574], [5.436, 4.038, 5.859], [4.585, 3.558, 12.01], [5.865, 5.696, 11.323], [5.94, 3.344, 9.596], [0.161, 3.307, 5.828], [8.515, 2.015, 5.655], [7.145, 3.278, 11.817], [1.235, 5.826, 10.815], [0.639, 1.549, 10.172], [2.574, 3.198, 8.837], [9.764, 1.084, 16.796], [6.025, 1.799, 8.936], [7.073, 1.446, 6.085], [10.377, 5.223, 7.58], [4.625, 1.343, 8.283], [3.629, 8.592, 5.939], [9.135, 4.907, 9.686], [6.535, 8.962, 5.935], [9.963, 1.967, 6.358], [4.356, 5.309, 8.199], [0.913, 7.939, 12.461], [9.2, 5.596, 5.26], [1.832, 1.465, 11.32], [3.094, 1.106, 10.358], [4.608, 6.646, 10.69], [9.774, 10.006, 9.236], [1.372, 5.433, 5.307], [4.016, 4.548, 5.188], [2.956, 5.472, 7.4], [5.168, 4.098, 7.474], [2.117, 0.875, 7.804], [9.855, 9.455, 14.05], [3.246, 7.139, 5.367], [9.157, 5.873, 8.433], [1.699, 3.028, 11.8], [4.228, 7.408, 23.812], [2.895, 1.706, 17.643], [0.73, 10.222, 23.767], [7.434, 3.081, 16.64], [5.908, 9.657, 18.924], [0.73, 3.603, 22.277], [4.23, 8.854, 22.29], [0.578, 9.288, 20.18], [5.982, 5.018, 21.796], [2.107, 5.918, 17.918], [0.087, 6.256, 18.478], [2.403, 5.76, 13.829], [4.229, 3.602, 22.279], [6.22, 2.859, 15.198], [1.885, 3.915, 18.558], [5.982, 10.267, 21.806], [0.729, 4.968, 23.752], [7.727, 10.222, 23.767], [7.732, 4.969, 23.752], [2.48, 5.016, 21.796], [7.944, 1.056, 19.967], [8.602, 8.88, 19.613], [2.704, 2.237, 19.572], [7.727, 2.164, 23.808], [6.731, 6.636, 19.456], [7.727, 7.409, 23.811], [7.464, 3.792, 20.112], [5.979, 6.264, 23.382], [5.254, 8.492, 15.07], [4.228, 2.162, 23.81], [0.73, 8.856, 22.292], [7.846, 10.179, 14.222], [4.896, 5.562, 16.545], [2.48, 2.488, 21.995], [9.48, 7.741, 22.001], [7.73, 8.855, 22.291], [9.478, 10.268, 21.811], [5.874, 4.864, 19.609], [5.979, 7.741, 21.999], [2.479, 10.269, 21.808], [9.479, 6.263, 23.382], [9.478, 1.021, 23.391], [2.479, 6.264, 23.382], [0.69, 1.962, 20.037], [7.163, 8.153, 18.377], [0.73, 2.164, 23.807], [9.795, 0.468, 19.915], [5.979, 1.017, 23.389], [3.652, 9.968, 16.142], [10.379, 8.285, 18.594], [6.995, 8.384, 13.998], [6.001, 10.417, 15.078], [4.352, 3.387, 20.131], [6.356, 4.571, 17.602], [10.141, 10.382, 17.874], [9.478, 2.489, 21.997], [4.234, 10.22, 23.764], [7.718, 0.8, 12.635], [4.23, 4.968, 23.753], [3.706, 4.007, 16.151], [5.532, 7.877, 16.993], [3.925, 0.603, 19.682], [1.938, 3.04, 16.496], [9.48, 5.016, 21.795], [5.978, 2.489, 21.996], [7.728, 3.603, 22.278], [2.48, 7.742, 22.0], [8.394, 4.594, 15.764], [5.997, 1.021, 19.659], [2.479, 1.019, 23.39], [6.083, 1.832, 17.841], [0.73, 7.408, 23.811], [9.301, 2.408, 17.631], [1.04, 7.781, 15.042], [0.608, 1.418, 15.941], [7.321, 5.684, 13.495], [3.732, 9.331, 18.146], [9.442, 6.757, 13.954], [1.898, 10.463, 14.58], [3.088, 6.696, 16.225], [9.764, 6.118, 16.054], [5.436, 6.346, 14.822], [9.729, 4.107, 19.323], [3.019, 3.789, 13.326], [1.733, 0.471, 12.56], [0.786, 4.063, 9.815], [2.818, 2.043, 14.797], [4.084, 5.784, 18.495], [8.484, 0.835, 15.841], [1.06, 4.895, 16.361], [4.731, 1.517, 16.024]]}, "structure_after_r2SCAN": {"cell_angstrom": [10.5, 10.5, 29.0], "elements": "O Si Si O Si Si O O O O O O O O Si Si O Si O O Si O Si O O O O O O O O O Si Si Si Si O Si O O O O O O O O O Si Si Si O O Si O Si Si Si O O Si O Si O O O O O O O O Si O O O O Hf O Hf Hf O O Hf O O Hf O O O O O O O O O Hf O O O O Hf Hf O Hf Hf Hf O O Hf O Hf O O Hf Hf Hf O Hf O Hf Hf O Hf O O O O O O O O O O O O Hf O O Hf O O Hf Hf O O O O O Sr Y O Y O Y O Sr Y O Y O O O O Y", "tags": "0011110101001001111010101000011110000011100111111000010001011110000010012121122121112112222211121212122112222122222112121111111221211112222112121111111111111111111", "positions_angstrom": [[3.792, 8.636, 7.575], [7.759, 6.128, 5.842], [9.822, 1.098, 9.362], [2.003, 7.976, 18.184], [0.156, 8.642, 8.883], [1.724, 7.281, 11.153], [2.529, 9.743, 5.646], [4.015, 5.427, 9.762], [0.84, 8.974, 7.449], [9.631, 7.414, 8.793], [9.82, 1.981, 7.978], [0.315, 0.647, 5.958], [1.346, 8.34, 9.954], [5.934, 2.507, 5.552], [5.158, 8.145, 8.316], [2.582, 7.041, 14.679], [8.871, 7.789, 17.158], [3.098, 1.69, 8.808], [3.476, 8.285, 14.126], [5.305, 6.587, 7.934], [10.5, 7.958, 13.728], [7.894, 6.068, 7.453], [5.831, 3.95, 11.092], [7.062, 10.428, 5.506], [8.726, 1.772, 10.317], [6.581, 5.103, 5.394], [7.075, 1.338, 7.704], [5.059, 8.904, 5.268], [7.426, 7.683, 5.433], [5.193, 7.997, 9.942], [3.355, 7.217, 11.487], [6.355, 1.005, 10.337], [7.477, 1.681, 11.321], [0.003, 4.905, 5.981], [1.467, 10.311, 6.731], [2.9, 5.617, 5.775], [6.392, 8.9, 7.574], [5.436, 4.038, 5.859], [4.604, 3.534, 11.998], [5.884, 5.675, 11.311], [5.964, 3.333, 9.589], [0.161, 3.307, 5.828], [8.515, 2.015, 5.655], [7.154, 3.246, 11.816], [1.25, 5.817, 10.815], [0.64, 1.541, 10.17], [2.579, 3.196, 8.851], [9.815, 1.051, 16.75], [6.028, 1.79, 8.929], [7.073, 1.446, 6.085], [10.377, 5.223, 7.58], [4.625, 1.343, 8.283], [3.629, 8.592, 5.939], [9.143, 4.91, 9.689], [6.535, 8.962, 5.935], [9.963, 1.967, 6.358], [4.356, 5.309, 8.199], [0.956, 7.942, 12.446], [9.2, 5.596, 5.26], [1.836, 1.451, 11.302], [3.096, 1.084, 10.345], [4.629, 6.633, 10.681], [9.784, 9.996, 9.251], [1.372, 5.433, 5.307], [4.016, 4.548, 5.188], [2.956, 5.472, 7.4], [5.168, 4.098, 7.474], [2.117, 0.875, 7.804], [9.887, 9.424, 14.043], [3.246, 7.139, 5.367], [9.157, 5.873, 8.433], [1.715, 3.01, 11.791], [4.296, 7.348, 23.768], [2.948, 1.666, 17.609], [0.799, 10.162, 23.723], [7.495, 3.056, 16.59], [5.991, 9.653, 18.861], [0.798, 3.543, 22.233], [4.299, 8.794, 22.246], [0.637, 9.238, 20.141], [6.05, 4.958, 21.751], [2.17, 5.884, 17.883], [0.152, 6.223, 18.45], [2.409, 5.749, 13.794], [4.298, 3.542, 22.235], [6.287, 2.846, 15.159], [1.956, 3.878, 18.533], [6.05, 10.208, 21.761], [0.797, 4.908, 23.708], [7.796, 10.162, 23.722], [7.8, 4.909, 23.708], [2.548, 4.956, 21.752], [8.002, 1.01, 19.922], [8.655, 8.833, 19.596], [2.768, 2.209, 19.534], [7.796, 2.104, 23.764], [6.782, 6.611, 19.42], [7.796, 7.349, 23.767], [7.526, 3.748, 20.069], [6.047, 6.204, 23.338], [5.315, 8.465, 15.036], [4.296, 2.102, 23.766], [0.798, 8.796, 22.248], [7.892, 10.143, 14.181], [4.952, 5.521, 16.499], [2.549, 2.428, 21.951], [9.548, 7.681, 21.956], [7.798, 8.795, 22.247], [9.547, 10.208, 21.766], [5.939, 4.829, 19.557], [6.047, 7.681, 21.955], [2.547, 10.209, 21.764], [9.547, 6.203, 23.338], [9.546, 0.961, 23.347], [2.548, 6.204, 23.338], [0.751, 1.923, 20.008], [7.222, 8.127, 18.341], [0.798, 2.104, 23.763], [9.846, 0.42, 19.878], [6.047, 0.957, 23.345], [3.714, 9.941, 16.102], [10.446, 8.254, 18.549], [7.058, 8.346, 13.973], [6.065, 10.383, 15.062], [4.432, 3.334, 20.091], [6.42, 4.547, 17.562], [10.177, 10.359, 17.84], [9.547, 2.429, 21.952], [4.302, 10.16, 23.72], [7.751, 0.761, 12.601], [4.299, 4.908, 23.708], [3.757, 3.964, 16.117], [5.598, 7.84, 16.958], [3.995, 0.569, 19.643], [1.988, 2.992, 16.467], [9.549, 4.956, 21.751], [6.046, 2.429, 21.952], [7.796, 3.543, 22.234], [2.548, 7.682, 21.956], [8.439, 4.587, 15.722], [6.054, 1.014, 19.609], [2.548, 0.959, 23.346], [6.134, 1.829, 17.797], [0.798, 7.348, 23.767], [9.376, 2.396, 17.565], [1.096, 7.772, 15.026], [0.667, 1.361, 15.904], [7.388, 5.654, 13.466], [3.806, 9.315, 18.1], [9.515, 6.716, 13.929], [1.947, 10.429, 14.54], [3.145, 6.652, 16.184], [9.828, 6.086, 16.027], [5.486, 6.312, 14.785], [9.79, 4.079, 19.274], [3.028, 3.783, 13.296], [1.728, 0.456, 12.541], [0.782, 4.056, 9.815], [2.865, 2.008, 14.763], [4.147, 5.752, 18.457], [8.528, 0.797, 15.806], [1.114, 4.846, 16.339], [4.787, 1.501, 15.958]]}, "run_times": ["melt and quench of 2 cells with the learned potential PET-MAD, 64 runs (163 atoms): 2,223 to 6,086 s each on 4 vCPUs (AMD EPYC, Intel Xeon).", "r²SCAN relaxation, 128 runs (163 atoms): 107 to 1,267 s each on 16 vCPUs (AMD EPYC, Intel Xeon).", "HSE06 single point, 4 runs (163 atoms): 440 to 743 s each on 16 vCPUs (AMD EPYC)."]}